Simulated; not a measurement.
{"formula": "RhPdZn2", "space_group": "P4/mmm", "property": "relaxed structure and formation energy", "method": {"name": "r²SCAN", "program": "dft", "known_error": "On alloys and other crystals with few anions or none in our tests, it missed measured formation enthalpies by 0.05 eV per atom and volumes by 1.5% on average. Its competing phases and elements may have used any of our builds. Put on one zero, their energies agreed within 0.13 meV per atom in nine of ten, but about one magnetic run in fifty ended in another state."}, "notes": ["A learned potential took the relaxation's first steps, and DFT finished it. No distortion of lower symmetry was looked for, except any that an order of spins or orbitals brings, so the crystal may be unstable against one.", "The hull is built from a list of measured and predicted phases of these elements, in the same method. Most of those were relaxed by a learned potential and then loosely by DFT, which in a few left the potential's cell as it was.", "In our tests the cohesive energies of 22 transition metals missed by 0.4 eV per atom on average, and a compound carries its elements' errors in proportion.", "The states at the Fermi level are averaged over about 0.1 eV.", "The formation energy is relative to fcc Rh, fcc Pd (ferromagnetic in r²SCAN, unlike the real metal; the moments lower that metal by about 10 meV per Pd atom) and hcp Zn."], "values": {"formation_energy_eV_per_atom": -0.561, "energy_above_hull_meV_per_atom": 0, "cohesive_energy_eV_per_atom": 3.68, "band_gap_eV": 0.0, "states_at_fermi_level_per_eV_per_atom": 0.21, "unenhanced_sommerfeld_coefficient_mJ_per_K2_per_mol_of_atoms": 0.49, "density_g_per_cm3": 10.41, "volume_Å3_per_atom": 13.57, "magnetic_order": "none", "dimensions_of_bonding": 3, "is_polar": false, "nearest_neighbours_Å": {"Rh–Zn": 2.57, "Pd–Zn": 2.63}, "neighbours": {"Rh": "8 Zn at 2.57 Å, 2 Pd at 3.00 Å and 4 Rh at 3.01 Å", "Pd": "8 Zn at 2.63 Å, 2 Rh at 3.00 Å and 4 Pd at 3.01 Å", "Zn": "4 Rh at 2.57 Å, 4 Pd at 2.63 Å and 5 Zn (1 at 2.90 and 4 at 3.01 Å)"}, "lowest_mixture_of_other_formulas": [{"formula": "RhPd2Zn3", "space_group": "P4/mmm", "share_of_atoms": 0.5, "formation_energy_eV_per_atom": -0.578, "structure_is_from": "Alexandria"}, {"formula": "Rh2PdZn3", "space_group": "Cmmm", "share_of_atoms": 0.5, "formation_energy_eV_per_atom": -0.52, "structure_is_from": "Alexandria"}], "energy_above_that_mixture_meV_per_atom": -12}, "structure": {"cell": {"a": 3.007, "c": 6.001}, "sites": [["Rh", "1a", 0, 0, 0], ["Pd", "1b", 0, 0, 0.5], ["Zn", "2h", 0.5, 0.5, 0.2419]], "relaxed_in": "r²SCAN", "before_relaxation": {"source": "a calculated one from the Alexandria database", "space_group": "P4/mmm", "cell": {"a": 3.048, "c": 6.059}, "sites": [["Rh", "1a", 0, 0, 0], ["Pd", "1b", 0, 0, 0.5], ["Zn", "2h", 0.5, 0.5, 0.2423]]}}, "notes_on_the_results": {"notes": ["No lower state came from starting with parallel spins."]}, "run_times": {"relaxation_and_ground_state": ["The learned potential PET-MAD, first guess at the structure, which DFT may not use (4 atoms): 17 s on 4 vCPUs (AMD EPYC).", "r²SCAN single point, 4 runs (4 atoms): from 6 s (576 k-points, light settings) to 9 s (576 k-points, spin-polarised, light settings) on 4 vCPUs (AMD EPYC), summing to 30 s.", "r²SCAN relaxation (4 atoms, 648 k-points, 5 steps): 11 s on 4 vCPUs (AMD EPYC).", "r²SCAN relaxation (4 atoms, 3,872 k-points, 4 steps): 9 s on 16 vCPUs (AMD EPYC).", "r²SCAN single point with band energies (4 atoms, 810 k-points, bands at 364 k-points): 12 s on 4 vCPUs (AMD EPYC).", "Together these used 7.1 vCPU-minutes."]}}